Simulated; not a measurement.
{"formula": "Zr2CoP", "space_group": "Amm2", "property": "magnetocrystalline anisotropy and orbital moments", "method": {"name": "r²SCAN with spin–orbit coupling, in the projected form, by second variation, summed by tetrahedra", "program": "dft", "known_error": "On 20 ferromagnetic metals in our tests, given their measured structures and orders, it had the measured easy direction for 16 and the anisotropy constant within a factor of two for 10, but another order can reverse its sign. r²SCAN has no unique form for spins that can tilt. On 60 random magnets with small cells, in the DFT code but with smearing, older PAW data and coarser k-meshes, the spin–orbit part in its multicollinear form, which we trust less, differed from the projected form's by a median of 21%, and had the other sign for 6. In the projected form, second variation came within 10% of self-consistent runs for 56 of the 58 of those that had both."}, "notes": ["The anisotropy is for 0 K, and includes the dipolar energy. We haven't tested the orbital moments against measurements.", "An element's sites are numbered as they come in the structure.", "The remaining notes are on the crystal's structure and ground state.", "r²SCAN puts the magnetic metals Cr, Fe and Co too low in energy beside many of their compounds, so one that has been made can seem unstable, most of all where that element is among its competing phases.", "A non-collinear magnetic order, of which none was calculated, may be lower.", "r²SCAN can give a metal moments that are too large, or that the real one lacks, and can choose the wrong order."], "caution": "The crystal's structure or ground state is in some doubt; see the notes after the results.", "values": {"anisotropy_constant_MJ_per_m3": 0.44, "anisotropy_energy_meV_per_magnetic_atom": 0.19, "easy_axis": "b", "direction_is_clear_of_the_k_point_error": true, "orbital_moments_μB": {"spins along b": {"Zr1": -0.005, "Co": 0.069}, "spins along a": {"Zr1": -0.003, "Co": 0.067}}}, "structure": {"cell": {"a": 3.704, "b": 3.681, "c": 9.858}, "sites": [["Zr", "2a", 0, 0, 0], ["Zr", "2b", 0.5, 0, 0.2866], ["Co", "2a", 0, 0, 0.7252], ["P", "2b", 0.5, 0, 0.5727]], "relaxed_in": "r²SCAN", "starting_structure": "a calculated one from the Alexandria database"}, "ground_state": {"method": "r²SCAN", "program": "dft", "energy_above_hull_meV_per_atom": 22, "magnetic_order": "antiferromagnetic"}, "notes_on_the_results": {"notes": ["In the calculated order, spins are opposed in all of the Co–Co pairs at 3.68 Å and in all at 3.70 Å. The real crystal's pattern can be another.", "Spin–orbit coupling is added to the collinear state by second variation. In r²SCAN the spin moments within atomic spheres are Zr1 ±0.09, Co ±1.33 μB.", "The easiest direction is b. Spins along a cost 0.186 meV per magnetic atom more, and along c, the hardest, 0.188. The barrier between the first two is K = 0.44 MJ/m³, to within about 0.02 from the k-points and how they are summed. The order has less symmetry than the crystal, and this is for the domain whose spins are reversed by the shortest step along [0 1 −1] and kept by that along [011].", "In meV per magnetic atom, the energy along a less that along b is made of +0.190 from spin–orbit coupling in second variation with smearing, −0.005 from removing the smearing and +0.000 from the dipolar fields between the atoms (without a sample's shape). Half the change in each element's spin–orbit energy is Zr +0.071, Co +0.116, P −0.003. That splits what two elements cause together equally between them, and would add up to the first part if second order were exact.", "Orbital moments are means over a site's atoms, projected on orthogonalised (Löwdin) atomic orbitals, in second variation, and positive where parallel to the atom's spin.", "The dipolar part is summed over the spin density of the run without spin–orbit coupling. It leaves out each atom's field on itself, taking an atom to be all the points that lie nearest to it. With touching spheres as the atoms, it would be −0.001 meV per magnetic atom, in place of +0.000.", "In its projected form, r²SCAN sees the spin density only along the direction that is being tested, so a tilt of the spins away from that direction has no exchange field.", "The finest k-mesh has 2,560 points. The directions' energies are summed on it by tetrahedra, which have no smearing but converge more slowly with the k-mesh. The density, the spin and orbital moments and the elements' shares have a Gaussian smearing of 0.1 eV. The PAW data and the cutoff, of 561 eV, are the defaults of the DFT code.", "The remaining notes are on the crystal's structure and ground state.", "Another structure of this formula, one from the Materials Project in space group P2_1/m, lies 11 meV per atom below the crystal.", "Against the structure on which the magnetic orders were first compared, the lowest one's relaxation strains the crystal by up to 1.2% and shifts atoms by up to 0.05 Å."]}, "run_times": {"this_property": ["r²SCAN single point (8 atoms, 320 k-points, spin-polarised): 68 s on 4 vCPUs (Intel Xeon).", "NumPy and SciPy, dipolar sum over the spin density: 5 s on 4 vCPUs (Intel Xeon).", "r²SCAN single point with force-theorem magnetic anisotropy, continued from the converged state (8 atoms, 320 k-points, 2,560-point k-mesh for the non-self-consistent bands, spin-polarised): 13 min on 4 vCPUs (Intel Xeon).", "Together these used 58 vCPU-minutes."]}}